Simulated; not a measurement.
{"series": "HCHO* → CH2* + O* on CoSi₂(111)", "what_changes": "the layer that covers the face", "about": "These values are gathered from the members' own records, and the series may have further members that aren't given here. A pair of members is compared in the methods that have both. The methods disagree on it if two put it in opposite orders, each by more than any stated margin, and it's otherwise too close to tell if one is within that margin. Signs are counted likewise. A percentage is null where the mean size is within the margin. Agreement between methods doesn't show that they're right.", "quantities": [{"quantity": "the top above the free molecule, in eV", "methods_and_checks": ["Plane-wave PAW DFT. rev-vdW-DF2 made the structures and vibrations, from starts that learned potentials proposed, and r²SCAN+rVV10, optB88-vdW and RPBE are single points on those structures. optB88-vdW is close kin to rev-vdW-DF2, so their agreement shows little. RPBE has no dispersion, so it binds large fragments too weakly, to the slab and to each other. A star marks what is adsorbed. Energies are electronic, with no zero-point energy unless they say so. PET-MAD ran with D3 dispersion. A covered cell keeps its whole layer, and no barrier to getting through that is counted. Against 15 barriers of small molecules on Ru, Rh, Ir and NiAl, derived from measurements (three are those of functionals that match molecular beams, one of them RPBE), the mean absolute error was 0.41 eV (46% of the mean size) in rev-vdW-DF2, 0.50 (55%) in r²SCAN+rVV10, 0.35 (39%) in optB88-vdW and 0.16 (18%) in RPBE. On average rev-vdW-DF2 put the 7 from the gas 0.56 eV (77%) too low, the 5 splittings on the surface 0.29 eV (31%) too low and the 3 recombinations 0.28 eV (22%) too high. In rev-vdW-DF2, 29 differences between them of over 0.2 eV (0.87 on average) were 58% off, and 86% had the right sign. So rev-vdW-DF2 missed our pass mark (0.2 eV and 25%, with differences under 50% off and 85% right in sign). RPBE met it. Trends between faces are barely tested. No measured case had a halogen, a precursor or a large ligand, or was on Mo or a silicide. That check is of clean faces. Among spectators only two values were checked, water's binding among O on Ru and CO's barrier to burning among O on Rh (with 0.44 of a layer, against the measured 0.5), and the mean absolute error was 0.18 eV (20% of the mean size) in rev-vdW-DF2, 0.33 (37%) in r²SCAN+rVV10, 0.18 (21%) in optB88-vdW and 0.27 (30%) in RPBE. These are too few for a pass."], "members": [{"member": "none", "rev-vdW-DF2": -0.69, "r²SCAN+rVV10": -0.95, "optB88-vdW": -0.69, "RPBE": 0.01}, {"member": "Si*, 18 in the cell, or 16.1 a nm²", "rev-vdW-DF2": -0.23, "r²SCAN+rVV10": -0.49, "optB88-vdW": -0.35, "RPBE": 0.27}], "agreement": {"margin": 0.05, "all methods but RPBE": {"on_each_member's_sign": {"agree": 2, "disagree": 0}, "on_each_pair's_order": {"agree": 1, "disagree": 0}}, "all methods": {"on_each_member's_sign": {"agree": 0, "disagree": 1, "too_close_to_tell": 1}, "on_each_pair's_order": {"agree": 1, "disagree": 0}}, "r²SCAN+rVV10 against rev-vdW-DF2": {"on_each_member's_sign": {"agree": 2, "disagree": 0}, "on_each_pair's_order": {"agree": 1, "disagree": 0}, "mean_difference": -0.26, "mean_absolute_difference_as_percent_of_the_mean_size": 56.5, "mean_absolute_difference_in_changes_between_members_as_percent_of_their_mean_size": 0.0}, "optB88-vdW against rev-vdW-DF2": {"on_each_member's_sign": {"agree": 2, "disagree": 0}, "on_each_pair's_order": {"agree": 1, "disagree": 0}, "mean_difference": -0.06, "mean_absolute_difference_as_percent_of_the_mean_size": 13.0, "mean_absolute_difference_in_changes_between_members_as_percent_of_their_mean_size": 26.1}, "RPBE against rev-vdW-DF2": {"on_each_member's_sign": {"agree": 0, "disagree": 1, "too_close_to_tell": 1}, "on_each_pair's_order": {"agree": 1, "disagree": 0}, "mean_difference": 0.6, "mean_absolute_difference_as_percent_of_the_mean_size": 130.4, "mean_absolute_difference_in_changes_between_members_as_percent_of_their_mean_size": 43.5}}}]}